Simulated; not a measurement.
{"formula": "CsHSeO4", "space_group": "P2_1/c", "property": "spin–orbit splittings at the band edges", "method": {"name": "r²SCAN with spin–orbit coupling", "program": "dft", "known_error": "In our tests on 11 semiconductors with no atom heavier than tellurium, r²SCAN's split-off energies were typically 5% under the measured ones (in Carrier and Wei, arXiv:cond-mat/0403409), while its gaps are usually too narrow, and its spin splittings have had only one test against measurement (Sakano et al., arXiv:1205.3005)."}, "notes": ["The bands, and so the gap, were made self-consistent with spin–orbit coupling, with no atom moved.", "The crystal has an inversion, which with time reversal keeps every level twofold, so no band's spins are split.", "Coordinates of k are in the reciprocal axes of the conventional cell.", "The remaining notes are on the crystal's structure and ground state.", "The gap in r²SCAN is typically 20 to 30% too narrow, by our tests."], "structure": {"cell": {"a": 8.008, "b": 8.534, "c": 7.765, "beta": 111.24}, "sites": [["Cs", "4e", 0.2082, 0.1285, 0.2075], ["H", "4e", 0.3915, 0.7065, 0.9656], ["Se", "4e", 0.2548, 0.627, 0.2237], ["O", "4e", 0.1097, 0.734, 0.6396], ["O", "4e", 0.1779, 0.0177, 0.8078], ["O", "4e", 0.3516, 0.5671, 0.0817], ["O", "4e", 0.4358, 0.7097, 0.4003]], "relaxed_in": "r²SCAN", "starting_structure": "a calculated one from the Materials Project"}, "values": {"r²SCAN_gap_without_the_coupling_eV": 4.7, "r²SCAN_gap_with_the_coupling_eV": 4.7, "valence_top_at": "zone-boundary point k = (0.5, 0, 0)", "conduction_bottom_at": "Γ", "valence_spin_splitting_meV": 0, "valence_spin_splitting_coefficient_α_eV_Å": 0, "conduction_spin_splitting_meV": 0, "conduction_spin_splitting_coefficient_α_eV_Å": 0}, "ground_state": {"method": "r²SCAN", "program": "dft", "energy_above_hull_meV_per_atom": 0, "magnetic_order": "none"}, "notes_on_the_results": {"notes": ["Without the coupling, neither edge is a threefold level that lies clear of the other bands, so no split-off energy is given."]}, "run_times": {"this_property": ["r²SCAN+SOC single point with band energies (28 atoms, 3×3×3 k-mesh, with a search for the band edges over many further k-points): 27 s on 16 vCPUs (AMD EPYC)."]}}